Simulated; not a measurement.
{"formula": "LiMnBr4", "space_group": "P2/m", "property": "magnetic ground state among collinear orders", "method": {"name": "r²SCAN+U+rVV10 (U = 1.7 eV on Mn)", "program": "dft", "known_error": "On oxides and halides with a U in our tests, it told rightly whether a magnet has a net moment or is an antiferromagnet in 158 of 184, missed measured ordered moments by 0.3 μB on average, and gave an order to 10 of 11 that really have none. Its competing phases and elements may have used any of our builds. Put on one zero, their energies agreed within 0.13 meV per atom in nine of ten, but about one magnetic run in fifty ended in another state."}, "notes": ["The moments are spins alone, and a site's is that within a sphere whose radius is about 0.4 of its atom's shortest bond.", "A label such as Br1 counts that element's sites, in the structure's order.", "The polarisation is averaged over about 0.1 eV."], "caution": "Some of these results are doubtful; see the notes after them.", "values": {"magnetic_order": "ferromagnetic", "kind_of_order_is_decided_in_this_method": true, "net_moment_μB_per_formula_unit": 4.0, "magnetisation_T": 0.31, "site_moments_μB": {"Mn": 4.04, "Br1": -0.04, "Br2": -0.09}, "spin_polarisation_at_fermi_level_percent": 100, "whole_band_gap_of_the_insulating_spin_eV": 3.27, "list_of_orders": [{"order": "parallel spins", "energy_meV_per_magnetic_atom": 0}, {"order": "spins opposed in none of the Mn–Mn pairs at 3.81 Å, all at 6.14 Å and none at 6.44 Å", "energy_meV_per_magnetic_atom": 9.1}, {"order": "spins opposed in none of the Mn–Mn pairs at 3.81 Å, half at 6.14 Å and half at 6.44 Å", "energy_meV_per_magnetic_atom": 10.1}, {"order": "spins opposed in none of the Mn–Mn pairs at 3.81 Å, none at 6.14 Å and all at 6.44 Å", "energy_meV_per_magnetic_atom": 12.1}, {"order": "spins opposed in all of the Mn–Mn pairs at 3.81 Å, all at 6.14 Å and all at 6.44 Å", "energy_meV_per_magnetic_atom": 32}]}, "structure": {"cell": {"a": 6.436, "b": 3.809, "c": 6.139, "beta": 88.48}, "sites": [["Li", "1a", 0, 0, 0], ["Mn", "1e", 0.5, 0.5, 0], ["Br", "2m", 0.338, 0, 0.7581], ["Br", "2n", 0.1848, 0.5, 0.2382]], "relaxed_in": "r²SCAN+U+rVV10 (U = 1.7 eV on Mn)", "starting_structure": "a calculated one from the Alexandria database"}, "ground_state": {"method": "r²SCAN+U+rVV10", "program": "dft", "energy_above_hull_meV_per_atom": 48}, "notes_on_the_results": {"notes": ["By their coarse meshes of k-points, the list's energies can be several meV off.", "Another structure of this formula, one built by analogy with a form of LiMnCl₄, in space group P-1, lies 9 meV per atom below the crystal.", "This is the lowest state found from 13 collinear starts. The list's distances and energies, per Mn, are from rougher runs with fewer k-points, on the structure relaxed from parallel spins. With the two compared states relaxed and with the full k-points, the best other state lies 7.6 meV per Mn higher. The list leaves out further states, from +15.7 up.", "The electrons with a U may settle in several states, and this is the lowest that a search found in this cell.", "It is a half-metal, with its gap in the minority spin.", "The crystal comes out as a metal with its U, which suits insulators: a U favours moments, and an order of charges or orbitals that would open a gap can be missed."]}}